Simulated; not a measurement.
{"material": "amorphous La₀.₈Sm₀.₂O₁.₅ on 4H-SiC", "family": "amorphous insulators on GaN and silicon carbide", "design": {"channel": "4H-SiC", "host": "La", "guest": "Sm", "share": 0.2, "nitrogen": 0}, "what": "one cell of amorphous La₀.₈Sm₀.₂O₁.₅", "formula": "La29Sm7O54", "method": "Quenched from the melt with the learned potential PET-MAD, which also gave the vibrations, and relaxed with its cell in r²SCAN (our DFT code). The gap with vibrations is from one snapshot, so its difference from the gap at rest is noisy. A gap is at Γ. It passes over one filled level for every 20 anions, and up to as many empty ones that are spread over fewer than ten atoms. The optical permittivity is from r²SCAN in VASP.", "check_against_measurements": {"summary": "Barriers for holes were compared with 18 photoemission values from three groups, mostly of simple oxides on GaN. A change of insulator within one group's values was 0.63 eV off, against 1.03 eV for predicting no change, but among the metal oxides alone it was hardly better than predicting no change. Barriers for electrons failed the same check (1.6 eV off, no better than no change), and oxynitrides, the interface's own dipole and the other properties are unchecked.", "properties": {"barrier for holes": {"bar": "missed, with an error in a change of 0.63 eV, where 0.5 was allowed and predicting no change gives 1.03", "least_change_taken_as_resolved": "0.65 eV"}}, "failed": {"barrier for electrons": "an error in a change of 1.63 eV, against a bar of 0.50 and 1.60 for predicting no change"}}, "known_limit": "Against 12 measured cases on GaN and SiC, ten of this method's conduction edges were within about 0.8 eV, as often high as low. MgO's was about 3 eV too low, and that of an oxide of Al and Ti 1.5 eV too high. So a change in the barrier for electrons between insulators was no better than predicting none. Where our DFT code holds a lanthanide's 4f shell in the core, it uses pslibrary's PAW files with an added f projector. That projector was set by agreement with VASP, so a repeat in VASP isn't wholly independent.", "caveats": ["The learned potential treated Sm as Y. DFT has Sm with its 4f shell in the core, so the edges leave out any 4f levels.", "By our own rule, a cell is partly crystallised if its cations' strongest Bragg peak is over half a perfect crystal's. Glassy ones have 0.15 to 0.4 of it, and some lie between.", "The hybrid's gaps of these glasses can miss those of real films by about 2 eV either way. Silica's is 9.9 eV against a measured 8.9 (Afanas'ev and Stesmans, 2000), and MgO's barriers on GaN are 2.3 eV for holes and 0.1 for electrons, against a measured 1.2 and 2.8 (Supardan and colleagues, 2019)."], "quench_ps": 13.8, "partly_crystallised": true, "density_g_cm3": 6.546, "optical_permittivity_zz": 4.368, "gap_ev": {"r2scan": 4.031, "hse06": 5.022, "dielectric_dependent_pbe0": 5.576, "dielectric_dependent_pbe0_with_vibrations": 5.376}, "cations": {"La": {"anions_around": 6.517, "median_bond_angstrom": 2.469}, "Sm": {"anions_around": 6.0, "median_bond_angstrom": 2.341}}, "largest_force_left_ev_angstrom": 0.018, "structure_from_learned_potential": {"lattice_angstrom": [[11.407, 0.0, 0.0], [0.0, 11.407, 0.0], [0.0, 0.0, 11.407]], "sites_fractional": [["La", 0.5085, 0.1615, 0.8685], ["O", 0.4621, 0.5886, 0.3319], ["O", 0.3205, 0.0927, 0.999], ["La", 0.3905, 0.4487, 0.0925], ["Sm", 0.36, 0.8414, 0.679], ["O", 0.0722, 0.0514, 0.4986], ["La", 0.8805, 0.8687, 0.3604], ["O", 0.3686, 0.3378, 0.2727], ["O", 0.0274, 0.795, 0.9747], ["O", 0.3742, 0.0438, 0.7025], ["O", 0.0465, 0.181, 0.166], ["La", 0.4738, 0.1817, 0.5585], ["O", 0.5245, 0.7978, 0.7672], ["O", 0.6333, 0.0453, 0.5975], ["La", 0.4088, 0.1382, 0.1945], ["La", 0.0175, 0.3911, 0.1277], ["O", 0.2397, 0.0512, 0.2819], ["La", 0.3468, 0.4372, 0.7093], ["La", 0.8344, 0.1292, 0.557], ["O", 0.1762, 0.46, 0.5903], ["O", 0.2674, 0.8244, 0.8476], ["La", 0.0166, 0.8796, 0.792], ["O", 0.2545, 0.8344, 0.0975], ["O", 0.4521, 0.425, 0.5145], ["O", 0.6094, 0.9821, 0.9007], ["O", 0.595, 0.4708, 0.1569], ["O", 0.9387, 0.2312, 0.4079], ["La", 0.2863, 0.4765, 0.3982], ["La", 0.1225, 0.6527, 0.5963], ["La", 0.7076, 0.382, 0.7043], ["La", 0.1842, 0.1039, 0.6715], ["Sm", 0.6859, 0.9035, 0.7218], ["O", 0.205, 0.2776, 0.786], ["O", 0.8437, 0.7553, 0.7478], ["La", 0.7187, 0.6197, 0.2064], ["O", 0.8995, 0.2515, 0.7084], ["O", 0.6896, 0.806, 0.5346], ["La", 0.7059, 0.9287, 0.0827], ["La", 0.4116, 0.9027, 0.9686], ["La", 0.592, 0.9496, 0.4008], ["O", 0.418, 0.8522, 0.4736], ["O", 0.5062, 0.2672, 0.044], ["O", 0.0729, 0.8508, 0.2868], ["La", 0.1355, 0.2074, 0.3706], ["O", 0.7339, 0.4945, 0.8976], ["O", 0.7258, 0.5441, 0.4039], ["O", 0.0661, 0.4409, 0.3331], ["O", 0.2167, 0.6822, 0.4092], ["La", 0.2091, 0.9071, 0.424], ["La", 0.0934, 0.9591, 0.1106], ["Sm", 0.871, 0.1523, 0.8778], ["O", 0.7029, 0.8129, 0.2697], ["O", 0.0751, 0.598, 0.8112], ["O", 0.4541, 0.7078, 0.043], ["O", 0.8945, 0.9595, 0.1764], ["O", 0.5318, 0.156, 0.3618], ["La", 0.0717, 0.6495, 0.2679], ["Sm", 0.8769, 0.4105, 0.4215], ["La", 0.2168, 0.67, 0.9577], ["La", 0.0312, 0.3988, 0.746], ["O", 0.956, 0.6943, 0.4604], ["O", 0.7797, 0.041, 0.3761], ["O", 0.6369, 0.575, 0.671], ["O", 0.9165, 0.5831, 0.1325], ["O", 0.7173, 0.3048, 0.5078], ["O", 0.2437, 0.5934, 0.1695], ["O", 0.7214, 0.732, 0.0115], ["O", 0.8176, 0.3473, 0.2261], ["O", 0.8544, 0.0049, 0.7468], ["La", 0.7032, 0.3386, 0.0403], ["La", 0.8833, 0.6411, 0.9279], ["La", 0.5167, 0.6494, 0.5234], ["Sm", 0.1684, 0.209, 0.9613], ["O", 0.5027, 0.3014, 0.7226], ["O", 0.0565, 0.0579, 0.8923], ["O", 0.2063, 0.3678, 0.0532], ["O", 0.6971, 0.2411, 0.8549], ["O", 0.3865, 0.5246, 0.8911], ["O", 0.166, 0.8633, 0.6295], ["La", 0.5699, 0.6331, 0.8799], ["La", 0.3862, 0.7476, 0.2282], ["O", 0.2719, 0.2086, 0.528], ["La", 0.5798, 0.3796, 0.3561], ["O", 0.8938, 0.4839, 0.6097], ["Sm", 0.8628, 0.1514, 0.234], ["Sm", 0.8024, 0.6539, 0.5824], ["O", 0.7763, 0.1382, 0.0609], ["O", 0.9786, 0.312, 0.9389], ["O", 0.343, 0.6449, 0.6371], ["O", 0.5056, 0.9489, 0.1709]]}, "structure_after_r2scan": {"lattice_angstrom": [[11.145, 0.053, 0.27], [0.053, 12.143, 0.152], [0.27, 0.152, 11.151]], "sites_fractional": [["La", 0.5502, 0.1706, 0.8884], ["O", 0.4863, 0.5869, 0.2963], ["O", 0.3564, 0.0986, 0.9875], ["La", 0.4, 0.4473, 0.101], ["Sm", 0.3567, 0.8417, 0.672], ["O", 0.0715, 0.0681, 0.5027], ["La", 0.8686, 0.859, 0.3725], ["O", 0.4092, 0.3378, 0.2875], ["O", 0.0216, 0.806, 0.9738], ["O", 0.3311, 0.028, 0.603], ["O", 0.0326, 0.1516, 0.1546], ["La", 0.4655, 0.1781, 0.5559], ["O", 0.5151, 0.8096, 0.7887], ["O", 0.6159, 0.0403, 0.6103], ["La", 0.4239, 0.1477, 0.193], ["La", 0.0484, 0.4176, 0.1211], ["O", 0.247, 0.0567, 0.2699], ["La", 0.3398, 0.4366, 0.7286], ["La", 0.8358, 0.1364, 0.5619], ["O", 0.1705, 0.4609, 0.6081], ["O", 0.256, 0.8548, 0.8514], ["La", 0.0327, 0.8936, 0.7878], ["O", 0.2229, 0.7916, 0.1354], ["O", 0.4562, 0.4413, 0.5262], ["O", 0.6102, 0.9841, 0.9057], ["O", 0.6058, 0.5111, 0.0764], ["O", 0.9284, 0.2341, 0.3942], ["La", 0.2728, 0.44, 0.4143], ["La", 0.1277, 0.6472, 0.5948], ["La", 0.6771, 0.3986, 0.6875], ["La", 0.1622, 0.1546, 0.6597], ["Sm", 0.6913, 0.9019, 0.7278], ["O", 0.2008, 0.2982, 0.8078], ["O", 0.8605, 0.7616, 0.7467], ["La", 0.7025, 0.622, 0.2119], ["O", 0.9665, 0.2271, 0.6991], ["O", 0.6986, 0.8094, 0.5387], ["La", 0.7033, 0.9177, 0.0868], ["La", 0.4185, 0.908, 0.9654], ["La", 0.5848, 0.9463, 0.4141], ["O", 0.4174, 0.826, 0.4517], ["O", 0.524, 0.2873, 0.0471], ["O", 0.0675, 0.8594, 0.3131], ["La", 0.127, 0.2063, 0.3344], ["O", 0.7825, 0.5041, 0.8663], ["O", 0.71, 0.5397, 0.4167], ["O", 0.0716, 0.4261, 0.3296], ["O", 0.2307, 0.6388, 0.3961], ["La", 0.2095, 0.9362, 0.4353], ["La", 0.0844, 0.9456, 0.1155], ["Sm", 0.8848, 0.1481, 0.8862], ["O", 0.6895, 0.8064, 0.2747], ["O", 0.0813, 0.5869, 0.8286], ["O", 0.4366, 0.7209, 0.0337], ["O", 0.8832, 0.955, 0.1759], ["O", 0.5383, 0.1367, 0.3626], ["La", 0.083, 0.6646, 0.2638], ["Sm", 0.8809, 0.4153, 0.4145], ["La", 0.2311, 0.6763, 0.9509], ["La", 0.005, 0.4069, 0.7645], ["O", 0.9523, 0.6755, 0.4501], ["O", 0.7868, 0.0315, 0.3954], ["O", 0.617, 0.5859, 0.6793], ["O", 0.9154, 0.5805, 0.1465], ["O", 0.7034, 0.2952, 0.5154], ["O", 0.2003, 0.5511, 0.1166], ["O", 0.7157, 0.7361, 0.0153], ["O", 0.781, 0.3516, 0.2326], ["O", 0.8581, 0.0115, 0.7489], ["La", 0.7331, 0.3648, 0.0224], ["La", 0.896, 0.6563, 0.9339], ["La", 0.5038, 0.6337, 0.5107], ["Sm", 0.1812, 0.1964, 0.9789], ["O", 0.4879, 0.2857, 0.7291], ["O", 0.0704, 0.0583, 0.8975], ["O", 0.2286, 0.3086, 0.1243], ["O", 0.7278, 0.2649, 0.8305], ["O", 0.3903, 0.5251, 0.9014], ["O", 0.1519, 0.836, 0.6181], ["La", 0.5744, 0.6357, 0.893], ["La", 0.3956, 0.7535, 0.2375], ["O", 0.26, 0.2498, 0.5043], ["La", 0.5936, 0.3763, 0.3564], ["O", 0.8759, 0.4692, 0.6098], ["Sm", 0.842, 0.147, 0.2312], ["Sm", 0.8007, 0.6512, 0.5962], ["O", 0.7489, 0.1395, 0.053], ["O", 0.9671, 0.3166, 0.9612], ["O", 0.3342, 0.6514, 0.6529], ["O", 0.4992, 0.9438, 0.1733]]}, "run_times": ["r²SCAN and HSE06 on the channel's crystal in our DFT code (8 atoms): 8 s on 16 vCPUs (Intel Xeon).", "melt, quench and vibrations of the glass with PET-MAD, 6 runs (90 atoms): 1,674 to 1,742 s each on 4 vCPUs (AMD EPYC).", "r²SCAN relaxation of the glass in our DFT code, 6 runs (90 atoms): 443 to 1,576 s each on 16 vCPUs (AMD EPYC, Intel Xeon).", "levels of the glass in our DFT code, once with HSE06 and twice with dielectric-dependent PBE0, 6 runs (90 atoms): 306 to 807 s each on 16 vCPUs (AMD EPYC, Intel Xeon).", "melt and quench of the insulator on the channel with PET-MAD, 10 runs (265 atoms): 685 to 6,556 s each on 16 vCPUs (AMD EPYC, Intel Xeon).", "r²SCAN relaxation of the stack in our DFT code, 10 runs (361 atoms): 287 to 1,884 s each on 16 vCPUs (AMD EPYC, Intel Xeon)."]}